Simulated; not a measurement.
{"formula": "Ti5NbPd4", "space_group": "P4/mmm", "property": "magnetic ground state among collinear orders", "method": {"name": "r²SCAN", "program": "dft", "known_error": "On metals with no moment on V to Ni or in an f shell in our tests, it told rightly whether a magnet has a net moment or is an antiferromagnet in 4 of 7, gave moments to 7 of 18 that have no magnetic order, and made weak magnets' moments several times too large. Its competing phases and elements may have used any of our builds. Put on one zero, their energies agreed within 0.13 meV per atom in nine of ten, but about one magnetic run in fifty ended in another state."}, "notes": ["The moments are spins alone, and a site's is that within a sphere whose radius is about 0.4 of its atom's shortest bond.", "A label such as Ti1 counts that element's sites, in the structure's order.", "r²SCAN can give a metal moments that are too large, or that the real one lacks, and can choose the wrong order."], "caution": "Some of these results are doubtful; see the notes after them.", "structure": {"cell": {"a": 3.288, "c": 14.856}, "sites": [["Ti", "1a", 0, 0, 0], ["Ti", "2g", 0, 0, 0.195], ["Ti", "2g", 0, 0, 0.3966], ["Nb", "1d", 0.5, 0.5, 0.5], ["Pd", "2h", 0.5, 0.5, 0.0961], ["Pd", "2h", 0.5, 0.5, 0.2887]], "relaxed_in": "r²SCAN", "starting_structure": "a calculated one from the Alexandria database"}, "values": {"magnetic_order": "antiferromagnetic", "kind_of_order_is_decided_in_this_method": true, "net_moment_μB_per_formula_unit": 0.0, "site_moments_μB": {"Ti1": [0.76, -0.76], "Ti2": [0.77, -0.77], "Ti3": [0.54, -0.54]}, "list_of_orders": [{"order": "the ground state's order (spins opposed in none of the Ti1–Ti2 pairs at 2.90 Å, all of the Ti3–Ti3 pairs at 3.07 Å, all of the Ti1–Ti1 pairs at 3.28 Å and none of the Ti2–Ti2 pairs at 5.79 Å)", "energy_meV_per_magnetic_atom": -9.3}, {"order": "spins opposed in none of the Ti1–Ti2 pairs at 2.90 Å, all of the Ti1–Ti1 pairs at 3.28 Å and none of the Ti2–Ti2 pairs at 5.79 Å (0.7 μB on only 3/5 of the Ti)", "energy_meV_per_magnetic_atom": -5.8}, {"order": "spins opposed in none of the Ti1–Ti2 pairs at 2.90 Å, half of the Ti1–Ti1 pairs at 3.28 Å and none of the Ti2–Ti2 pairs at 5.79 Å (0.5 μB on only 3/5 of the Ti)", "energy_meV_per_magnetic_atom": -4.8}, {"order": "parallel spins (0.6 μB on only 3/5 of the Ti)", "energy_meV_per_magnetic_atom": 0}]}, "ground_state": {"method": "r²SCAN", "program": "dft", "energy_above_hull_meV_per_atom": 56}, "notes_on_the_results": {"notes": ["By their coarse meshes of k-points, the list's energies can be several meV off.", "Spins are parallel out to 3.00 Å, and opposed in all of the Ti3–Ti3 pairs at 3.07 Å and in all of the Ti1–Ti1 pairs at 3.29 Å.", "This is the lowest state found from 15 collinear starts. The list's distances and energies, per Ti, are from rougher runs with fewer k-points, on the structure relaxed from parallel spins. With the two compared states relaxed and with the full k-points, this state lies 8.4 meV per Ti below parallel spins. The list leaves out further states, from +0.2 up."]}}